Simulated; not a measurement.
{"formula": "CaCd2P2", "space_group": "P-3m1", "property": "large polarons", "method": {"name": "r²SCAN, by Fröhlich's model and Feynman's solution of it, from the band masses, the Born charges and the vibrations at Γ", "program": "dft", "known_error": "In our tests on six simple semiconductors and halides, the electrons' coupling lay within 20% of the value that follows from measurements in five (listed by Devreese, arXiv:cond-mat/0004497) and was half of it in CuCl (whose measured phonon we took from memory), and holes, edges of d or f bands and compounds of Pb, Bi or Po weren't tested."}, "notes": ["Masses are in electron masses, at the polar phonons' energy from each band edge, and α is the Fröhlich coupling. The model leaves out short-range forces, which can trap a carrier whatever its α.", "The remaining notes are on the crystal's structure and ground state.", "The gap in r²SCAN is typically 20 to 30% too narrow, by our tests."], "caution": "Some of these results are doubtful; see the notes after them.", "values": {"electron_frohlich_coupling": 0.394, "electron_polaron_binding_meV": 14, "electron_polaron_mass_m_e": 0.17, "hole_frohlich_coupling": 0.619, "hole_polaron_binding_meV": 22, "hole_polaron_mass_m_e": 0.49, "mean_longitudinal_polar_phonon_meV": 36}, "structure": {"cell": {"a": 4.288, "c": 7.043}, "sites": [["Ca", "1a", 0, 0, 0], ["Cd", "2d", "1/3", "2/3", 0.3617], ["P", "2d", "1/3", "2/3", 0.7592]], "relaxed_in": "r²SCAN", "starting_structure": "a measured one from the Crystallography Open Database"}, "ground_state": {"method": "r²SCAN", "program": "dft", "energy_above_hull_meV_per_atom": 0, "magnetic_order": "none"}, "notes_on_the_results": {"notes": ["ε∞ is 9.91 and ε₀ is 20.2, and 1/ε∞ − 1/ε₀, as a mean over directions, is 0.0509. The longitudinal polar modes that screen most lie at about 36 meV.", "Electrons, at Γ: the conductivity mass is 0.16, and α uses ⟨√m⟩² = 0.15. Summed over the polar modes, α is 0.39, and with a mean phonon of 35 meV the length √(ħ/2mω) is 26.5 Å. The polaron is bound by 14.1 meV, and its mass is 0.17.", "Holes, at Γ: the conductivity mass is 0.44, and α uses ⟨√m⟩² = 0.37, over 2 bands. Summed over the polar modes, α is 0.62, and with a mean phonon of 35 meV the length √(ħ/2mω) is 17.0 Å. The polaron is bound by 22.1 meV, and its mass is 0.49. By direction and band, the masses run from about 0.087 to 1.1 or more, so one mass stands for them only roughly.", "Each band within 0.12 eV of an edge is calculated out to 0.4 Å⁻¹ from it, and interpolated smoothly between the calculated directions. The conductivity mass is from the carriers' mean squared speed in those bands, by Boltzmann's weights. Their kT is set to two fifths of the phonons' energy, so that a parabolic band's current would be carried at that energy.", "For the coupling and the range of masses, a band is taken as a parabola in each direction, which understates α and the polaron's mass where it flattens further out. Where it doesn't reach the phonons' energy, the parabola is fitted where it comes nearest to that, and is rough. In the coupling, a split-off band counts by its Boltzmann factor at 300 K, or is left out if it's over 0.04 eV away and flat in some direction. A polaron's mass is the conductivity mass times the factor that Feynman's whole solution gives for the ellipsoid that best fits its band.", "With so narrow a calculated gap, ε∞ and a light band's mass can be far off, and the polarons' values with them."]}, "run_times": {"this_property": ["r²SCAN DFPT Γ-point phonons, permittivity and Born charges with their ground state (5 atoms, 243 k-points, 576-point k-mesh for the density and further k-points of its own for the field's response): 25 s on 16 vCPUs (AMD EPYC).", "r²SCAN single point with band energies (5 atoms, 108 k-points, bands at 56 k-points): 8 s on 4 vCPUs (AMD EPYC).", "Together these used 7.2 vCPU-minutes."]}}